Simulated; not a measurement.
{"formula": "WS2", "space_group": "P-6m2", "property": "phonon spectrum", "method": {"name": "harmonic phonons by finite displacements in r²SCAN+rVV10", "program": "Our DFT code for the forces and phonopy 4.13 for the interpolation, with our own scripts for the force constants and sums", "known_error": "In our tests of r²SCAN, 11 of 136 crystals with a measured structure had an imaginary mode, and in 7 crystals whose lowest mode was at 20i to 73i cm⁻¹, VASP's lay within 9 cm⁻¹ of it."}, "notes": ["The force constants are from frozen waves at 14 distinct wavevectors, on a superlattice that is at least 13 Å across.", "The LO–TO splitting is from Born charges and ε∞ found by perturbation theory in our DFT code with r²SCAN.", "The zone's boundary is listed only where a wave doubles the cell.", "The dispersion's lines are in the reciprocal axes of the conventional cell, and run from Γ up to the wave that doubles the primitive cell. A point with * is interpolated, which is least sure for the lowest branches, and can make a real mode imaginary. At ζ = 0 the longitudinal modes have their shift for that direction.", "A negative frequency is an imaginary one.", "The values leave out spin–orbit coupling.", "The remaining notes are on the crystal's structure and ground state.", "The gap in r²SCAN+rVV10 is typically 20 to 30% too narrow, by our tests.", "With spin–orbit coupling a gap in r²SCAN+rVV10 is usually too narrow, so it needn't be nearer the real one than the gap without."], "caution": "Some of these results are doubtful; see the notes after them.", "values": {"has_imaginary_modes": true, "most_imaginary_frequency_cm-1": -16, "most_imaginary_at": "A", "highest_frequency_cm-1": 442, "optical_frequencies_at_gamma_cm-1": [295, 295, 356, 356, 425, 439], "frequencies_at_zone_boundary_cm-1": {"A": [-16, -16, 35, 296, 296, 356, 356, 421, 442], "L": [131, 147, 177, 325, 343, 351, 374, 375, 406], "M": [132, 144, 179, 324, 343, 344, 374, 376, 411]}, "dispersion_cm-1": {"(ζ, 0, 0)": {"ζ = 0": [0, 0, 0, 295, 295, 356, 357, 425, 439], "ζ = 1/24*": [-5, 18, 29, 296, 297, 356, 357, 425, 438], "ζ = 1/8*": [19, 54, 84, 300, 310, 355, 356, 422, 426], "ζ = 1/4*": [74, 98, 145, 311, 338, 350, 359, 395, 417], "ζ = 3/8*": [124, 124, 173, 320, 345, 353, 369, 369, 413], "ζ = 1/2": [132, 144, 179, 324, 343, 344, 374, 376, 411]}, "(ζ, ζ, 0)": {"ζ = 0": [0, 0, 0, 295, 295, 356, 357, 425, 439], "ζ = 1/24*": [-3, 32, 50, 297, 300, 356, 357, 424, 435], "ζ = 1/6": [89, 119, 151, 318, 344, 351, 359, 384, 415], "ζ = 1/4*": [136, 150, 172, 336, 347, 354, 364, 365, 405], "ζ = 1/3": [145, 150, 187, 331, 356, 358, 361, 366, 398], "ζ = 1/2": [132, 144, 179, 324, 343, 344, 374, 376, 411]}, "(0, 0, ζ)": {"ζ = 0": [0, 0, 0, 295, 295, 356, 357, 425, 439], "ζ = 1/8*": [-6, -6, 13, 295, 295, 356, 356, 424, 440], "ζ = 1/4*": [-11, -11, 25, 296, 296, 356, 356, 423, 441], "ζ = 3/8*": [-15, -15, 33, 296, 296, 356, 356, 422, 442], "ζ = 1/2": [-16, -16, 35, 296, 296, 356, 356, 421, 442]}}, "density_of_states": {"bin_width_cm-1": 25, "percent_of_modes": [0, 2, 2, 3, 5, 13, 6, 3, 0, 0, 0, 1, 7, 16, 27, 4, 11, 1], "percent_imaginary": "<0.1"}, "mean_frequency_cm-1": null, "zero_point_energy_meV_per_atom": null, "vibrational_entropy_J_per_K_mol_atoms": null, "isochoric_heat_capacity_J_per_K_mol_atoms": null}, "measured": ["Measured on WS2 (P63/mmc): highest zone-centre phonon 438 cm⁻¹ (at 300 K, by infrared reflectance, on a pressed pellet).", "Measured on WS2 (P63/mmc): highest zone-centre phonon 438.3 cm⁻¹ (powder, 300 K, infrared reflectance)."], "structure": {"cell": {"a": 3.168, "c": 6.833}, "sites": [["W", "1a", 0, 0, 0], ["S", "2h", "1/3", "2/3", 0.2288]], "relaxed_in": "r²SCAN+rVV10", "starting_structure": "a calculated one from the Alexandria database"}, "ground_state": {"method": "r²SCAN+rVV10", "program": "our DFT code", "energy_above_hull_meV_per_atom": 24, "magnetic_order": "none"}, "notes_on_the_results": {"notes": ["There are imaginary modes at 1 of the 14 wavevectors that were calculated. The lowest calculated mode is 16i cm⁻¹ at A. It has 74% of its kinetic energy on W and 26% on S, and moves the atoms mostly perpendicular to c. So the crystal would probably distort at 0 K, unless zero-point motion prevents it. Heat can make such a structure stable, which harmonic phonons can't show.", "The optical frequencies at Γ are without the shift of the longitudinal modes, which takes none above the highest.", "The sums over the modes don't count as values, since they need every mode to be real. With every imaginary mode taken as a real one of the same size, the sums over the zone give a mean frequency of 284 cm⁻¹, a zero-point energy of 52.7 meV per atom, and at 298 K an entropy of 22.6 and a heat capacity of 21.0 J/(K·mol of atoms). The lowest gap in the spectrum runs from 187 to 295 cm⁻¹.", "The remaining notes are on the crystal's structure and ground state.", "The crystal lies 24 meV per atom above another structure of this formula, a measured one (COD 9012191) in space group P6_3/mmc."]}, "run_times": {"this_property": ["Our DFT code, r²SCAN+rVV10 single point, 5 runs (3 atoms, 648 k-points): 7 to 15 s each on 4 vCPUs (AMD EPYC), summing to 63 s.", "Our DFT code, r²SCAN+rVV10 single point, 42 runs: from 7 s (6 atoms, 324 k-points) to 30 s (18 atoms, 108 k-points) on 16 vCPUs, summing to 11 min.", "Our DFT code, r²SCAN DFPT permittivity and Born charges with their ground state (3 atoms, 324 k-points, further k-points of its own for the field's response): 16 s on 4 vCPUs (AMD EPYC).", "phonopy, phonon spectrum and thermal properties from given force constants (3 atoms): 2 s on 4 vCPUs (AMD EPYC).", "phonopy, phonon density of states from given force constants (3 atoms): 2 s on 4 vCPUs (AMD EPYC).", "phonopy, phonon dispersion from given force constants (3 atoms): 2 s on 4 vCPUs (AMD EPYC).", "Together these used 3.1 vCPU-hours."]}}